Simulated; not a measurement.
{"formula": "TaBO4", "space_group": "I4_1/amd", "property": "vacancy", "of": {"defect": "Ta vacancy", "charge": 0}, "method": {"name": "r²SCAN supercell, relaxed in a fixed cell", "program": "dft", "known_error": "In 25 pure metals the vacancy's energy was 0.3 eV from the measured one on average and up to 1.1 eV off, and five vacancies other than O's in compounds with a gap were 0.2 to 1.1 eV too low; no alloy or metallic compound was checked, and of magnetic compounds only two oxides, whose O vacancies were 0.3 and 0.9 eV too high."}, "notes": ["It is in a supercell of 96 atoms that repeats every 10.4 Å.", "In the compound the chemical potential of Ta is at most its element's, and wherever it is lower, the vacancy costs less by as much.", "Only the neutral defect was calculated, though in a crystal with a gap a charged one may cost less.", "The values leave out spin–orbit coupling.", "The remaining notes are on the crystal's structure and ground state.", "In a wide-gap oxide of Ti, V, Nb, Ta, Mo or W, the gap in r²SCAN is typically 0 to 15% below the measured edge of absorption, by our tests."], "caution": "Some of these results are doubtful; see the notes after them.", "structure": {"origin_choice": 2, "cell": {"a": 6.223, "c": 5.481}, "sites": [["Ta", "4a", 0, 0.75, 0.125], ["B", "4b", 0, 0.25, 0.375], ["O", "16h", 0, 0.0715, 0.1997]], "relaxed_in": "r²SCAN", "starting_structure": "a measured one from the Crystallography Open Database"}, "values": {"formation_energy_with_its_atom_put_in_its_element_eV": 18.7, "the_same_with_no_atom_moved_eV": 20.95, "element_as": "bcc Ta (space group Im-3m)", "change_of_net_moment_muB": 1.0}, "ground_state": {"method": "r²SCAN", "program": "dft", "energy_above_hull_meV_per_atom": 0, "magnetic_order": "none"}, "notes_on_the_results": {"notes": ["Relaxing moves the nearest atoms: 8 O by between 0.58 Å inwards and 0.15 Å outwards. That counts only the distance from the site, and the whole move is up to 1.21 Å. The distances that shorten by 0.4 Å or more, to under 3.6 Å, are 1 O–O from 2.36 to 1.29 Å, 1 O–O from 2.67 to 1.42 Å, 1 O–Ta from 4.57 to 3.37 Å, 1 B–O from 3.33 to 2.45 Å, 2 B–B from 3.40 to 2.93 Å, 2 B–O from 3.07 to 2.62 Å and 14 more, which may include new bonds.", "The crystal's gap in r²SCAN is 4.04 eV, and the vacancy leaves 3.0 electrons in it, about 0.3 eV above the valence band, and 1.0 empty states in it, about 1.2 eV above the valence band, and 2.0 empty states in it, about 3.4 eV above the valence band. Further filled levels lie up to about 0.2 eV above the valence band.", "Many real oxides, nitrides and halides trap a hole on one or two anions beside a cation's vacancy, and a functional without exact exchange tends to spread it. So such a vacancy's empty levels may lie much deeper in the gap, and nothing here shows that it is a shallow acceptor.", "A learned potential (PET-OMat) gave DFT its first guess. It also pushed the atoms around this vacancy to look for other minima, and the lowest that it reached in that way led DFT to a higher form. Eight further starting structures for DFT had a new bond or two between the vacancy's anions, or one anion moved into the empty site. One of the second kind gave the lowest form. Also relaxed: the same site from a starting structure with an anion in the empty site, 0.08 eV higher (its largest move is O's 1.60 Å and its shortest new contact is O–O at 1.46 Å); the same site from a pushed guess, 0.11 eV higher (its largest move is O's 0.94 Å and its shortest new contact is O–O at 1.31 Å); the same site from a starting structure with bonded anions, 0.16 eV higher (its largest move is O's 1.24 Å and its shortest new contact is O–O at 1.22 Å); the same site from the undistorted crystal, 1.35 eV higher; the same site from a starting structure with bonded anions, 2.20 eV higher; the same site from a starting structure with bonded anions, 3.31 eV higher."]}, "run_times": {"this_property": ["The learned potential PET-OMat, relaxations of a supercell with a vacancy (95 atoms, 1 defect position): 2.6 min on 16 vCPUs (AMD EPYC).", "r²SCAN relaxation in a fixed cell, 21 runs (2×2×2 k-mesh): from 20 s (95 atoms, 8 steps) to 3.0 min (95 atoms, spin-polarised, 27 steps) on 16 vCPUs (AMD EPYC), summing to 23 min.", "r²SCAN single point, 35 runs (95 atoms, spin-polarised): from 16 s (2×2×2 k-mesh) to 93 s (3×3×3 k-mesh) on 16 vCPUs (AMD EPYC), summing to 22 min.", "r²SCAN single point (12 atoms, 6×6×6 k-mesh): 6 s on 4 vCPUs (AMD EPYC).", "Together these used 13 vCPU-hours.", "Its runs, timed or not, include those on the perfect crystal, but not any shared ones behind its element's energy."]}}